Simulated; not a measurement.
{"formula": "Hf2TiAs3", "space_group": "P-3m1", "property": "magnetic moments under pressure", "method": {"name": "r²SCAN, from cells of slightly less and more volume with the shape and atoms relaxed, at 0 K", "program": "dft", "known_error": "In our tests of r²SCAN on three strongly magnetic metals, the net moment's fall with pressure was within 12% of the measured one in two of them, but three times too small in YFe₂, and in 29 crystals whose d ln m/d ln V was 1 or more, another meta-GGA found no magnetic order in half, and typically differed by a factor of two in the rest."}, "notes": ["The values leave out spin–orbit coupling.", "The remaining notes are on the crystal's structure and ground state.", "A non-collinear magnetic order, of which none was calculated, may be lower."], "caution": "The crystal's structure or ground state is in some doubt; see the notes after the results.", "structure": {"cell": {"a": 3.784, "c": 9.225}, "sites": [["Hf", "2d", "1/3", "2/3", 0.326], ["Ti", "1a", 0, 0, 0], ["As", "1b", 0, 0, 0.5], ["As", "2d", "1/3", "2/3", 0.8422]], "relaxed_in": "r²SCAN", "starting_structure": "a calculated one from the Alexandria database"}, "values": {"log_moment_slope_with_log_volume": 4.33, "hydrostatic_bulk_modulus_GPa": 116}, "ground_state": {"method": "r²SCAN", "program": "dft", "energy_above_hull_meV_per_atom": 89, "magnetic_order": "antiferromagnetic"}, "notes_on_the_results": {"notes": ["With 2% less and more volume (steps of 0.02 in ln V), and the shape and atoms relaxed, in the same magnetic order, the pressure changes by +2.42 and −2.21 GPa, which is a bulk modulus of 116 GPa. Each 1% of volume changes a by 0.33% and c by 0.33%.", "The integral of the spin density's size, which is 0.21 μB per atom, changes by −9.07% when squeezed and by +8.25% when stretched, so d ln m/d ln V is 4.33.", "The remaining notes are on the crystal's structure and ground state.", "Only some starts reach its moments, and DFT often gives such a metal moments that the real one lacks, so this one's may not be real."]}, "run_times": {"this_property": ["r²SCAN relaxation in a fixed cell, 7 runs (12 atoms, 405 k-points, spin-polarised): from 47 s (2 steps) to 77 s (3 steps) on 16 vCPUs (Intel Xeon), summing to 7.8 min."]}}